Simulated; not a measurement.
{"formula": "MnIn2CrO6", "space_group": "P1", "property": "spontaneous polarisation and its reversal", "method": {"name": "r²SCAN+U (U = 1.7 eV on Mn and 1 eV on Cr), by the Berry phase along a path from a relaxed non-polar structure, at 0 K", "program": "The DFT code, with our own scripts for that structure, the path, the branch and the barrier", "known_error": "In our tests on 22 ferroelectric phases, the polarisation at 0 K was typically 28% from the one measured at finite temperature and usually too high, by half or more in all five with barriers under 5 meV per atom. At worst it was 6.6 times the measured one in SrBi₂Ta₂O₉ and 3.5 times in Sn₂P₂S₆, or 1.9 and 2.3 times other published values, which we took up only after seeing those misses. No measurement tests the barrier or the field."}, "notes": ["The polarisation is the change from the reference, a non-polar structure halfway to the reversed crystal, on the one branch that the Berry phase follows over 10 points of a path from there to the crystal, which are interpolated and not relaxed. It is the charge that this route carries, and one that moves other atoms, or turns whole molecules, can give another size or the opposite sign.", "The components add as vectors along the cell's oblique axes, and so aren't projections.", "The shifts of the crystal's sites run from the reference to the crystal, and are measured from the mean of the O atoms.", "References were sought only in the cell of the crystal's magnetic order. An antipolar order that needs a larger cell wasn't tried, and could lie far lower, even below the crystal.", "The remaining notes are on the crystal's structure and ground state.", "In our tests on oxides, the gap in r²SCAN with a U missed measured ones by 0.5 eV on average, and was about as often too wide as too narrow.", "r²SCAN+U can choose the wrong magnetic order, or give one to a crystal that really has none."], "caution": "Some of these results are doubtful; see the notes after them.", "structure": {"cell": {"a": 5.188, "b": 5.301, "c": 5.442, "alpha": 62.46, "beta": 89.96, "gamma": 61.66}, "sites": [["Mn", "1a", 0, 0, 0], ["In", "1a", 0.2142, 0.5642, 0.6415], ["In", "1a", 0.721, 0.5556, 0.1481], ["Cr", "1a", 0.5043, 0.9905, 0.5088], ["O", "1a", 0.1333, 0.0825, 0.2853], ["O", "1a", 0.28, 0.0823, 0.7935], ["O", "1a", 0.3966, 0.4561, 0.3122], ["O", "1a", 0.6198, 0.5124, 0.7822], ["O", "1a", 0.7875, 0.8368, 0.2892], ["O", "1a", 0.881, 0.8354, 0.7958]], "relaxed_in": "r²SCAN+U (U = 1.7 eV on Mn and 1 eV on Cr)", "starting_structure": "a calculated one from the Alexandria database"}, "values": {"spontaneous_polarisation_μC_per_cm2": 77.1, "switching_barrier_upper_bound_meV_per_atom": 65.1, "polar_well_depth_upper_bound_meV_per_atom": null, "ideal_switching_field_upper_bound_MV_per_cm": null, "its_components_along_the_axes_μC_per_cm2": {"a": -27.8, "b": 55.9, "c": -90.5}, "quanta_between_branches_μC_per_cm2": {"a": 74.1, "b": 75.8, "c": 77.8}, "shifts_along_the_polarisation_Å": {"Mn": 0.2, "In1": 0.69, "In2": 0.69, "Cr": 0.16, "O1": -0.34, "O2": -0.36, "O3": 0.0, "O4": -0.03, "O5": 0.37, "O6": 0.36}, "reference_band_gap_eV": 1.57, "reference_energy_above_the_crystal_meV_per_atom": null, "reference_structure": {"space_group": "C2/m", "cell": {"a": 9.491, "b": 5.331, "c": 5.115, "beta": 121.29}, "sites": [["Mn", "2a", 0, 0, 0], ["In", "4i", 0.2528, 0, 0.7888], ["Cr", "2d", 0, 0.5, 0.5], ["O", "4i", 0.2681, 0, 0.4084], ["O", "8j", 0.079, 0.247, 0.8322]]}}, "ground_state": {"method": "r²SCAN+U", "program": "dft", "energy_above_hull_meV_per_atom": 63, "magnetic_order": "antiferromagnetic"}, "notes_on_the_results": {"notes": ["Those differ slightly, which adds to the error of any difference between the runs, and can by itself fail a check.", "Relaxed with its symmetry held, the reference came out 37.1 meV per atom above the crystal. It is given with its own axes, origin and order of sites.", "The path has a hump, 51% of the way from the crystal to the reference. It may be far smaller or absent on a better path, and another route could be easier. Without the hump, the barrier would be the reference's own height.", "The ideal field, which is too unsure to be given as a value, came out as at most 40.2 MV/cm, from the path's steepest slope of the energy against the polarisation, with the whole crystal turning over at once. Real crystals switch at far lower fields, by moving the walls between domains, if they don't break down first.", "The path has a gap at every point that was calculated.", "With a U this crystal's electrons have several states, which weren't searched again in the reference. That could therefore lie lower, so its energy, the well's depth and the field aren't given as values. Where a reference slides back into the crystal, it is relaxed again from a symmetric filling of the orbitals, which can leave it tens of meV per atom too high."]}, "run_times": {"this_property": ["r²SCAN+U relaxation, 3 runs (20 atoms, spin-polarised): from 16 s (36 k-points, 3 steps) to 53 s (168 k-points, 2 steps) on 16 vCPUs (Intel Xeon), summing to 97 s.", "r²SCAN+U single point with band energies, 2 runs (20 atoms, 168 k-points, spin-polarised): 36 s (bands at 46 k-points) and 52 s (bands at 155 k-points) on 16 vCPUs (Intel Xeon).", "r²SCAN+U single point with Berry-phase polarisation (20 atoms, 100 k-points, spin-polarised): 1.8 min on 16 vCPUs (Intel Xeon).", "r²SCAN+U single point with Berry-phase polarisation, 11 runs (20 atoms, 100 k-points, spin-polarised): 12 to 45 s each on 16 vCPUs, summing to 6.0 min.", "Together these used 2.9 vCPU-hours."]}}